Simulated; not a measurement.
{"layers_of": "dmap", "formula": "C5H12NO", "series": "Only the coverage changes.", "abbreviations": {"dmap": "1-dimethylamino-2-propoxide, C5H12NO"}, "face": "NiAl(110)", "about": "Part of a network of reactions for the thermal atomic layer deposition of NiAl on itself. The slab was cut from the crystal at rev-vdW-DF2's lattice (a = 2.881 Å), and is 6.2 Å thick, with its lowest 50% of atoms held and Al and Ni outermost. In rev-vdW-DF2 it had the lowest surface energy of 8 endings of 5 low-index faces that aren't polar, each in its smallest cell, at chemical potentials midway between those of the film's equilibria with its two neighbouring solids. In rev-vdW-DF2's tests of this slab with Cl, CO and an adatom, a finer k-mesh than the energies' moved an energy of adsorption by up to 0.02 eV (1.2%), a wider cell (where the site was the same) by 0.01 eV (1.1%), and more held layers by 0.04 eV (2.9%), where the percentages are of those energies' mean size.", "method": "Plane-wave PAW DFT in our DFT code. rev-vdW-DF2 made the structures and vibrations, from starts that learned potentials proposed, and r²SCAN+rVV10, optB88-vdW and RPBE are single points on those structures. optB88-vdW is close kin to rev-vdW-DF2, so their agreement shows little. RPBE has no dispersion, so it binds large fragments too weakly, to the slab and to each other. A star marks what is adsorbed. Energies are electronic, with no zero-point energy unless they say so. PET-MAD ran with D3 dispersion. The slab is Al32Ni32, with its lowest 32 atoms held, in a cell of 0.94 nm² by 27.5 Å, with a dipole correction. Its k-mesh is 2×2 shifted for structures and 3×3 for energies, which are extrapolated from a Gaussian smearing of 0.2 eV. Each energy had a search for lower electronic states. rev-vdW-DF2's also tested for a magnet, and the other methods have spin only where it found one. Each layer is the lowest that was found with every copy whole and touching the slab, and with no atom of the slab over about 1.8 Å from its site. It has to repeat with the cell, so an order that doesn't fit is missed. Copies may not come within bonding distance, of about 1.25 single bonds, except by metal, Si or B atoms, or as bare P. Nothing here tests a layer against breaking up, or against a compound of the film. The cell holds only a few copies, and some counts can't pack evenly in it. So where the binding jumps, and by how much, depends on the cell as well as on the ligand. ", "known_errors": ["Against 9 binding energies of H, O and small molecules on Ru, Rh and Ir, derived from measurements, the mean absolute error was 0.33 eV (29% of the mean size) in rev-vdW-DF2, 0.49 (43%) in r²SCAN+rVV10, 0.33 (29%) in optB88-vdW and 0.29 (25%) in RPBE. In rev-vdW-DF2, all of them were too strong. RPBE's error is mostly that of NH₃ and two alkanes, which it binds too weakly or not at all. In rev-vdW-DF2, 7 differences between them of over 0.2 eV (0.61 on average) were 25% off, and 100% had the right sign. So rev-vdW-DF2 missed our pass mark (0.2 eV and 25%, with differences under 50% off and 85% right in sign). Trends between faces are barely tested. No measured case had a halogen, a precursor or a large ligand, or was on Mo or a compound.", "Against the 7 densest layers seen in vacuum on Ru and Rh, the mean absolute error was 0.10 of a layer (17% of the mean size) in rev-vdW-DF2, 0.14 (23%) in r²SCAN+rVV10, 0.10 (17%) in optB88-vdW and 0.08 (14%) in RPBE. Ours end where one more molecule binds by under 30 kT, partly at assumed temperatures, and Cl's and Br's were 56% and 31% too dense in rev-vdW-DF2, though slow sticking may limit the measured ones. Against 2 measured falls of binding with coverage on Ru, the mean absolute error was 0.18 eV (41% of the mean size) in rev-vdW-DF2, 0.15 (34%) in r²SCAN+rVV10, 0.18 (40%) in optB88-vdW and 0.07 (16%) in RPBE. So rev-vdW-DF2 met our pass mark (20% in the layers, and 0.2 eV and 50% in the falls). No measured case was of a large ligand, or on Mo or a compound.", "For 42 random fragments and faces, a search twice as long from another seed differed by 0.010 eV a copy on average over 216 counts (4% of their mean change with coverage), and 0.24 at worst, where no atom of the slab had moved by over 0.8 Å. Where one had, it was 0.037 eV a copy on average over 69 counts (11% of their mean change with coverage), and 0.23 at worst.", "In 54 random cases with no spin in the narrower cells, VASP's r²SCAN+rVV10 gave the changes in a copy's mean energy with coverage within 0.011 eV of this program's on average (2.4% of their mean size), and 0.05 eV at worst."], "search": "At each count the learned potential PET-MAD began 64 to 96 relaxations, of ordered and random arrangements and of changes to the lowest. Another learned potential also ranked the lowest, with short anneals. DFT relaxed up to 5 of each count, and a lower one may exist.", "reaction": "5 CH4(g) + H2O(g) + NH3(g) → dmap* + 6.5 H2(g)", "how_to_read": "A further copy's energy is the mean for those added since the row before. Structures have z from the clean slab's highest atom, and leave out H. Distances between copies leave out H.", "clean_face_in_rev-vdW-DF2": {"sides_Å": [[9.98, 0.0], [-3.33, 9.41]], "repeats_of_its_smallest_cell": 8, "work_function_eV": 4.89, "highest_atoms_Å": "Al 5.82 4.70 -2.10; Al 0.83 4.70 -2.10; Al 4.16 2.35 -2.10; Al 7.48 0.00 -2.10; Al 9.15 2.35 -2.10; Al 2.49 0.00 -2.10; Al 2.49 7.06 -2.10; Al 7.48 7.06 -2.10; Ni 4.99 7.06 -2.13; Ni 0.00 7.06 -2.13; Ni 3.33 4.70 -2.13; Ni 6.65 2.35 -2.13; Ni 8.32 4.70 -2.13; Ni 1.66 2.35 -2.13; Ni 4.99 0.00 -2.13; Ni 9.98 0.00 -2.13; Al 4.16 5.88 0.00; Al -0.83 5.88 0.00; Al 2.49 3.53 0.00; Al 5.82 1.18 0.00; Al 7.48 3.53 0.00; Al 0.83 1.18 0.00; Al 0.83 8.23 0.00; Al 5.82 8.23 0.00; Ni 6.65 5.88 -0.18; Ni 1.66 5.88 -0.18; Ni 4.99 3.53 -0.18; Ni 8.32 1.18 -0.18; Ni 0.00 3.53 -0.18; Ni 3.33 1.18 -0.18; Ni 3.33 8.23 -0.18; Ni -1.66 8.23 -0.18"}, "layers": [{"copies": 1, "per_nm²": 1.1, "each_further_copy_eV": {"rev-vdW-DF2": 2.96, "r²SCAN+rVV10": 3.4, "optB88-vdW": 2.74, "RPBE": 5.55, "range": "2.81 eV, 77% of their mean size (0.66 eV without RPBE)", "signs": "agree"}, "in_rev-vdW-DF2": {"copies_by_their_bonds": {"N to 1 Al; O to 2 Al and 1 Ni": 1}, "bonds_to_the_slab_Å": {"N–Al": "2.28", "O–Al": "1.90 to 2.04", "O–Ni": "2.20"}, "mean_bader_charge_e": -0.97, "work_function_eV": 3.23, "largest_move_of_a_slab_atom_Å": 0.46, "structure_Å": "C 3.92 2.38 3.13; C 2.46 2.31 2.75; O 2.26 2.26 1.32; C 1.78 1.05 3.29; N 0.44 0.88 2.70; C -0.49 1.94 3.16; C -0.09 -0.43 3.10"}}, {"copies": 2, "per_nm²": 2.1, "each_further_copy_eV": {"rev-vdW-DF2": 3.61, "r²SCAN+rVV10": 4.11, "optB88-vdW": 3.33, "RPBE": 6.49, "range": "3.16 eV, 72% of their mean size (0.78 eV without RPBE)", "signs": "agree"}, "mean_of_all_copies_eV": {"rev-vdW-DF2": 3.29, "r²SCAN+rVV10": 3.75, "optB88-vdW": 3.03, "RPBE": 6.02}, "in_rev-vdW-DF2": {"copies_by_their_bonds": {"N to 1 Al; O to 1 Al": 1, "N to 1 Al; O to 1 Al and 1 Ni": 1}, "bonds_to_the_slab_Å": {"N–Al": "2.29 to 2.33", "O–Al": "1.80 to 1.84", "O–Ni": "2.21"}, "to_the_nearest_other_copy_Å": "3.44", "mean_bader_charge_e": -0.91, "work_function_eV": 2.98, "largest_move_of_a_slab_atom_Å": 0.33, "structure_Å": "C 2.40 2.02 4.01; C 3.19 2.31 2.74; O 2.65 3.46 2.12; C 4.71 2.50 3.01; N 5.59 1.37 2.60; C 5.16 0.09 3.18; C 6.95 1.66 3.07; C -3.68 8.46 3.37; C -3.03 7.30 2.62; O -3.15 7.47 1.20; C -1.56 7.19 2.99; N -0.85 6.00 2.48; C -1.44 4.77 3.02; C 0.56 6.06 2.95"}}, {"copies": 3, "per_nm²": 3.2, "each_further_copy_eV": {"rev-vdW-DF2": 3.87, "r²SCAN+rVV10": 4.44, "optB88-vdW": 3.5, "RPBE": 5.94, "range": "2.44 eV, 55% of their mean size (0.94 eV without RPBE)", "signs": "agree"}, "mean_of_all_copies_eV": {"rev-vdW-DF2": 3.48, "r²SCAN+rVV10": 3.98, "optB88-vdW": 3.19, "RPBE": 5.99}, "in_rev-vdW-DF2": {"copies_by_their_bonds": {"O to 1 Al": 1, "O to 2 Al": 1, "N to 1 Al; O to 1 Al": 1}, "bonds_to_the_slab_Å": {"N–Al": "2.23", "O–Al": "1.78 to 1.96"}, "to_the_nearest_other_copy_Å": "3.32 to 3.79", "mean_bader_charge_e": -0.88, "work_function_eV": 3.23, "largest_move_of_a_slab_atom_Å": 0.29, "structure_Å": "C 3.88 7.92 3.32; C 5.39 7.79 3.14; O 5.86 8.55 2.05; C 6.20 8.22 4.38; N 5.94 7.41 5.57; C 4.95 8.01 6.46; C 7.15 7.12 6.32; C 2.69 0.95 3.18; C 1.81 2.15 2.90; O 1.67 2.35 1.46; C 2.34 3.45 3.51; N 2.61 3.35 4.94; C 3.24 4.57 5.43; C 1.41 3.06 5.72; C 9.66 6.46 3.33; C 8.43 5.73 2.81; O 8.17 6.07 1.45; C 8.61 4.22 2.97; N 7.49 3.40 2.46; C 6.20 3.83 3.05; C 7.73 2.01 2.88"}}, {"copies": 4, "per_nm²": 4.3, "each_further_copy_eV": {"rev-vdW-DF2": 4.19, "r²SCAN+rVV10": 4.74, "optB88-vdW": 3.69, "RPBE": 6.86, "range": "3.17 eV, 65% of their mean size (1.05 eV without RPBE)", "signs": "agree"}, "mean_of_all_copies_eV": {"rev-vdW-DF2": 3.66, "r²SCAN+rVV10": 4.17, "optB88-vdW": 3.31, "RPBE": 6.21}, "in_rev-vdW-DF2": {"copies_by_their_bonds": {"O to 2 Al": 2, "O to 1 Al": 2}, "bonds_to_the_slab_Å": {"O–Al": "1.77 to 1.96"}, "to_the_nearest_other_copy_Å": "3.34 to 3.62", "mean_bader_charge_e": -0.86, "work_function_eV": 3.69, "largest_move_of_a_slab_atom_Å": 0.45, "structure_Å": "C 4.77 9.83 3.03; C 6.25 9.82 2.73; O 6.44 9.60 1.30; C 6.97 8.70 3.50; N 6.85 8.93 4.94; C 6.76 7.71 5.73; C 7.86 9.83 5.46; C 4.35 5.80 3.21; C 3.80 4.46 2.77; O 3.60 4.50 1.32; C 2.46 4.14 3.44; N 2.50 4.32 4.89; C 1.16 4.19 5.46; C 3.44 3.44 5.58; C 1.12 10.05 3.46; C 1.39 8.56 3.28; O 0.67 8.02 2.19; C 1.02 7.74 4.53; N 1.54 8.26 5.80; C 0.85 7.72 6.95; C 2.97 8.03 5.93; C 8.46 5.31 3.30; C 7.96 3.87 3.33; O 7.24 3.53 2.17; C 7.03 3.66 4.54; N 7.72 3.69 5.83; C 6.88 4.19 6.91; C 8.25 2.38 6.19"}}, {"copies": 5, "per_nm²": 5.3, "mean_of_all_copies_eV": {"rev-vdW-DF2": 4.4, "r²SCAN+rVV10": 4.92, "optB88-vdW": 4.06, "RPBE": 7.35}, "in_rev-vdW-DF2": {"copies_by_their_bonds": {"O to 1 Al": 4, "N to 1 Ni; O to 2 Al and 1 Ni": 1}, "bonds_to_the_slab_Å": {"N–Ni": "2.15", "O–Al": "1.78 to 1.92", "O–Ni": "2.15"}, "to_the_nearest_other_copy_Å": "3.00 to 3.10", "mean_bader_charge_e": -0.83, "work_function_eV": 3.64, "largest_move_of_a_slab_atom_Å": 0.98, "structure_Å": "C 8.78 2.29 3.39; C 7.90 3.48 3.67; O 7.70 4.17 2.44; C 8.57 4.34 4.78; N 8.37 3.80 6.13; C 9.39 4.31 7.03; C 7.06 4.10 6.70; C 0.92 5.78 3.10; C 0.33 6.96 2.39; O 0.43 6.76 0.95; C -1.12 7.21 2.71; N -1.63 8.42 2.03; C -0.80 9.55 2.46; C -2.96 8.71 2.55; C 5.98 6.27 4.18; C 4.61 5.67 4.06; O 4.09 5.84 2.73; C 3.68 6.21 5.17; N 4.27 6.03 6.52; C 5.04 7.17 7.01; C 3.33 5.65 7.56; C 7.43 -0.49 3.22; C 6.17 0.34 3.27; O 5.56 0.28 1.97; C 5.24 -0.18 4.38; N 5.87 -0.26 5.70; C 4.91 -0.84 6.63; C 6.38 1.00 6.20; C 4.14 2.67 3.33; C 2.72 3.17 3.44; O 2.08 3.16 2.16; C 1.82 2.41 4.45; N 2.46 1.65 5.53; C 1.47 0.77 6.16; C 3.02 2.52 6.56"}}], "denser_layers": "With 6 copies PET-MAD's relaxations left no such layer: two copies came within bonding distance (27 starts); a copy rose out of contact with the slab (2 starts); one of the slab's atoms left its site (2 starts); a copy broke up (1 start). DFT didn't try that count. Beyond 4 in the cell further copies bind over 3.5 eV more weakly than a lone one in rev-vdW-DF2, so those rows are forced packings. A real layer may saturate well before that, or take up more by rebuilding the face further.", "whether_the_methods_agree_on_further_copies": {"margin_eV": 0.05, "on_each_member's_sign": {"agree": 4, "disagree": 0}, "on_each_pair's_order": {"agree": 5, "disagree": 1}}, "doubts": ["Some of these results are doubtful; see the notes after them."], "notes_on_the_results": {"doubts": ["With 5 in the cell, atoms of the slab move by up to 1.0 Å, which the listed structures don't show. So those energies include a lifting of atoms or a rebuilding of the face, which wasn't searched for itself. They can lie several eV a cell above the lowest, so no further copy's energy is listed between such a row and the next."]}, "run_times": ["a search for a fragment's layers with the learned potential PET-MAD (216 atoms): 6,895 s on 16 vCPUs (AMD EPYC).", "anneals by molecular dynamics, and relaxations with a learned potential, and not DFT, 5 runs (83 to 159 atoms): 104 to 133 s each on one shared H100.", "relaxations with a learned potential, and not DFT, 5 runs (83 to 159 atoms): 2 to 3 s each on one shared H100.", "rev-vdW-DF2 relaxation of a slab in our DFT code, 23 runs (64 to 159 atoms): 23 to 232 s each on 16 vCPUs (AMD EPYC, Intel Xeon).", "rev-vdW-DF2 single point on a slab in our DFT code, with a search for lower electronic states, 7 runs (64 to 159 atoms): 13 to 264 s each on 16 vCPUs (AMD EPYC).", "r²SCAN+rVV10 single point on a slab in our DFT code, with a search for lower electronic states, 6 runs (64 to 159 atoms): 83 to 187 s each on 16 vCPUs (AMD EPYC, Intel Xeon).", "optB88-vdW single point on a slab in our DFT code, with a search for lower electronic states, 6 runs (64 to 159 atoms): 24 to 64 s each on 16 vCPUs (AMD EPYC, Intel Xeon).", "RPBE single point on a slab in our DFT code, with a search for lower electronic states, 6 runs (64 to 159 atoms): 21 to 337 s each on 16 vCPUs (AMD EPYC, Intel Xeon)."]}